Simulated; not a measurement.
{"formula": "SrCu2GeS4", "space_group": "P3_221", "property": "point defect", "of": {"defect": "Cu vacancy"}, "method": {"name": "r²SCAN supercell at one k-point, searched from several starting structures in PBEsol, corrected for its size, and set against HSE06's band edges", "program": "VASP 6.6.1, with our DFT code for the band edges and the permittivity, and pydefect 0.10.1 for the correction", "known_error": "This sort of defect wasn't checked systematically, but donors' levels deeper than 0.1 eV were 0.4 eV from measured ones on average, and anion vacancies' 0.6 eV; formation energies were 0.5 eV off for Schottky and Frenkel pairs, nearly all in halides, and a like calculation of neutral oxygen vacancies was 0.8 eV off."}, "notes": ["The remaining notes are on the crystal's structure and ground state.", "r²SCAN puts Cu's and Ag's filled d levels too high, so such a compound's gap is typically 0.6 to 1.1 eV too narrow, and can close."], "structure": {"cell": {"a": 6.138, "c": 15.208}, "sites": [["Sr", "3a", 0.4454, 0, "2/3"], ["Cu", "6c", 0.0752, 0.4237, 0.5782], ["Ge", "3b", 0.2854, 0, "1/6"], ["S", "6c", 0.0371, 0.5277, 0.948], ["S", "6c", 0.1022, 0.7674, 0.5022]], "relaxed_in": "r²SCAN", "starting_structure": "a measured one from the Crystallography Open Database"}, "values": {"host_band_gap_eV": 2.39, "stable_charges": [0, -1], "transition_levels": [{"charges": "0/-1", "above_valence_band_eV": 0.08, "below_conduction_band_eV": 2.31, "kind": "shallow acceptor"}], "formation_energy_with_fermi_level_at_valence_band_top_eV": {"0": 0.94, "-1": 1.02}, "formation_energy_with_fermi_level_in_mid_gap_eV": -0.17, "growth_for_these_energies": {"favours_the_defect": "most", "chemical_potentials_from_elements_at_0_K_eV": {"Cu": -0.24}, "in_equilibrium_with": ["solid Sr₂GeS₄ from the Materials Project", "solid Cu₃GeS₄ from Alexandria"]}, "opposite_growth": {"chemical_potentials_from_elements_at_0_K_eV": {"Cu": 0.0}, "in_equilibrium_with": ["elemental Cu"], "adds_to_formation_energy_eV": 0.24}}, "ground_state": {"method": "r²SCAN", "program": "our DFT code", "energy_above_hull_meV_per_atom": 0, "magnetic_order": "none"}, "notes_on_the_results": {"notes": ["Charges from +1 to −1 were calculated, in a supercell of 72 atoms whose images lie 10.6 Å apart. There, at one mean-value k-point, away from Γ, VASP relaxed seven defect structures with PBEsol, and then, with r²SCAN, the best at each charge that the defect held. A relaxation stops, often at its first step in the second functional, once it is predicted to gain under 4 meV more in the first or 8 meV in the second, and that gain is counted. One that runs out of steps may have up to 50 meV left. The size correction (after Kumagai and Oba) uses a static permittivity of 10.7 to 11.0 by axis. Of two sites it is on the one that is lowest at a charge of −1, by 0.01 eV in PBEsol. Its other charges were started only there, and on another site its levels may differ.", "Aligned by the mean electrostatic potential, HSE06's valence-band top lies 0.65 eV below r²SCAN's, and its conduction-band bottom 0.19 eV above r²SCAN's, whose gap is 1.54 eV with the supercell's settings. Unless it is said below, a deep level stays put while those edges move, so its depth changes by that edge's shift.", "The level (0/−1) is shallow: no deeper state of its hole was found by a search that began in PBEsol, and a hydrogen-like model with a calculated band mass of 0.72 free-electron masses binds it by roughly 0.081 eV.", "At a charge of −1, its 4 nearest S (at first 2.29 to 2.34 Å away) move by under 0.05 Å on average.", "With the Fermi level less than 1.37 eV below the conduction-band bottom its energy is below zero, so it would form until it had pushed the Fermi level back.", "The remaining notes are on the crystal's structure and ground state.", "The crystal's relaxation began in space group P3_2 with 24 atoms in the primitive cell, and ended within 0.03 Å of the higher symmetry of space group P3_221.", "An estimate puts this formula's other structure higher. It rests on a stored DFT result in ABINIT's r²SCAN, shifted by a fit to the scale of our DFT code's r²SCAN. Only the shift depends on a structure that a learned potential relaxed."]}, "run_times": {"this_property": ["Our DFT code, r²SCAN single point, 2 runs (24 atoms): 23 s (72 k-points) and 28 s (32 k-points) on 4 vCPUs.", "Our DFT code, HSE06 single point with band energies (24 atoms, 32 k-points, bands at 4 k-points): 4.4 min on 16 vCPUs (AMD EPYC).", "Our DFT code, r²SCAN single point with band energies (24 atoms, 50 k-points, bands at 4 k-points): 16 s on 16 vCPUs (AMD EPYC).", "Our DFT code, r²SCAN DFPT Γ-point phonons, permittivity and Born charges with their ground state (24 atoms, 36 k-points, further k-points of its own for the field's response): 4.0 min on 16 vCPUs (Intel Xeon).", "pydefect, finite-size charge corrections, 10 runs: 2 to 4 s each on 4 vCPUs, summing to 27 s.", "Its runs, timed or not, include those on the perfect crystal, and any on an element, but not those behind its hull of competing phases."]}}